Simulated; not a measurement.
{"formula": "Ta6Nb2Au", "space_group": "C2/m", "property": "plasma frequency and Fermi velocity", "method": {"name": "r²SCAN", "program": "The DFT code and BoltzTraP2 26.3.1", "known_error": "In our tests on 28 metals, its plasma frequencies missed the measured ones by 13% in the median and were mostly too high, most of all in the magnets Fe and FeSn, at 1.7 and 2.6 times the measured."}, "notes": ["BoltzTraP2 interpolated the bands from 7774 irreducible k-points. The sums over the Fermi surface are at 300 K, without spin–orbit coupling. The plasma frequency is Drude's, unscreened. All electrons are taken to have one mean free path λ, which isn't calculated. Correlations that make electrons heavier are left out."], "structure": {"cell": {"a": 13.487, "b": 4.673, "c": 5.465, "beta": 110.93}, "sites": [["Ta", "4i", 0.2256, 0, 0.1108], ["Ta", "4i", 0.335, 0, 0.6657], ["Ta", "4i", 0.4433, 0, 0.2313], ["Nb", "4i", 0.1135, 0, 0.5593], ["Au", "2a", 0, 0, 0]], "relaxed_in": "r²SCAN", "starting_structure": "a calculated one from the Alexandria database"}, "values": {"plasma_frequency_eV": 3.56, "rms_fermi_velocity_1e5_m_per_s": 3.39, "resistivity_times_mean_free_path_1e-16_ohm_m2": 14.4, "lowest_plasma_frequency_eV": 3.3, "highest_plasma_frequency_eV": 3.91, "resistivity_times_mean_free_path_along_best_axis_1e-16_ohm_m2": 12.4, "resistivity_times_mean_free_path_along_worst_axis_1e-16_ohm_m2": 16.4}, "ground_state": {"method": "r²SCAN", "program": "dft", "energy_above_hull_meV_per_atom": 46, "magnetic_order": "none"}, "notes_on_the_results": {"notes": ["The plasma frequency is 3.91 eV at 19° from [10−1], 3.44 along b and 3.30 at 29° from [101], with a root mean square of 3.56. On their own k-mesh, these sums have 0.75 states per eV and atom at the Fermi level.", "The resistivity times λ is 12.4 × 10⁻¹⁶ Ω m² at 24° from [10−1], 15.1 along b and 16.4 at 24° from [101], with a harmonic mean of 14.4."]}, "run_times": {"this_property": ["r²SCAN single point with band energies, 14 runs (9 atoms, 315 k-points): from 10 s (bands at 138 k-points) to 40 s (bands at 1,555 k-points) on 16 vCPUs, summing to 5.4 min.", "BoltzTraP2, band interpolation and Boltzmann transport, 4 runs (9 atoms): from 4 s (7 bands, 138 irreducible k-points) to 46 s (7 bands, 2,684 irreducible k-points) on 4 vCPUs (AMD EPYC), summing to 63 s.", "BoltzTraP2, band interpolation and Boltzmann transport (9 atoms, 7 bands, 7,774 irreducible k-points): 5.5 min on 32 vCPUs (AMD EPYC).", "Together these used 4.4 vCPU-hours."]}}